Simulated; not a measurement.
{"series": "A molecule breaks one of a surface atom's bonds (the etchant: H₂O; the proton's relay: none; the atom's end groups: F₃; the atom's bonds to the solid: 1; the earlier steps: 2 × HF; the kind of bond: one to the solid)", "what_changes": "the surface and its site", "about": "These values are gathered from the members' own records, and the series may have further members that aren't given here. A pair of members is compared in the methods that have both. The methods disagree on it if two put it in opposite orders, each by more than any stated margin, and it's otherwise too close to tell if one is within that margin. Signs are counted likewise. A percentage is null where the mean size is within the margin. Agreement between methods doesn't show that they're right.", "quantities": [{"quantity": "the barrier from the lowest earlier minimum on the surface to the saddle, in eV", "methods_and_checks": ["Plane-wave PAW DFT on slabs in the DFT code, with no zero-point terms. A learned potential proposed the structures, r²SCAN+rVV10 converged them, and any other method is a single point on those. Where 17 saddles from the same search were set against experiments, mostly for small molecules on silicon and metals, r²SCAN+rVV10's energy from the gas was off by 0.38 eV on average (70% of their mean size), and too low in 16. Against seven measured activation energies of eliminations from silanes, halodisilanes and germanes in the gas, r²SCAN+rVV10 with zero-point terms was off by 0.18 eV on average (8%), and missed our mark on the changes between like reactions (0.28 eV off, or about 100% of their mean size). On those molecules ωB97M-V (7%) and CCSD(T) (5%) met our marks. The highest step of one atom's removal didn't predict the measured activation energies of eight whole etches of Si and SiO₂, and missed our mark. Three of those, all by halogens or their atoms, had a stage for which no path to a stable product was found, and the other five were off by 0.8 eV on average (about 80%). RPBE has no dispersion term, so can put a state that dispersion binds, as it does a large adsorbed molecule, far too high. The methods' agreement is therefore also counted without it. A value “on a cluster” is a hybrid's on the slab, corrected to the named method on a cluster that is cut from it, and so isn't independent of that hybrid's."], "members": [{"member": "Si(100)-(2×1), with one H on each dimer atom; site 1; (*Si)SiF₃; bond to *Si (a back bond)", "note": "Its own record lists a doubt. Earlier steps left its group in a pit, and the value includes the relief of any strain there.", "r²SCAN+rVV10": 1.47, "CCSD(T) on a cluster": 1.72, "HSE06-D3(BJ)": 1.53, "rev-vdW-DF2": 1.49, "RPBE": 1.65, "ωB97M-V": 1.63}, {"member": "Si(111), with one H on each top Si atom; site 1; (*Si)SiF₃; bond to *Si (a back bond)", "note": "Its own record lists a doubt. Earlier steps left its group in a pit, and the value includes the relief of any strain there.", "r²SCAN+rVV10": 1.56, "CCSD(T) on a cluster": 1.81, "HSE06-D3(BJ)": 1.6, "rev-vdW-DF2": 1.57, "RPBE": 1.78, "ωB97M-V": 1.75}, {"member": "amorphous SiO₂ with 4.1 OH per nm²; site 1; (*O)SiF₃; bond to *O (a back bond)", "note": "Its own record lists a doubt.", "r²SCAN+rVV10": 1.14, "CCSD(T) on a cluster": 1.27, "HSE06-D3(BJ)": 1.16, "rev-vdW-DF2": 1.05, "RPBE": 1.16, "ωB97M-V": 1.24}, {"member": "amorphous SiO₂ with 4.1 OH per nm²; site 3; (*O)SiF₃; bond to *O (a back bond)", "note": "Its own record lists a doubt.", "r²SCAN+rVV10": 1.44, "CCSD(T) on a cluster": 1.68, "HSE06-D3(BJ)": 1.54, "rev-vdW-DF2": 1.44, "RPBE": 1.7, "ωB97M-V": 1.55}, {"member": "α-cristobalite SiO₂(101) with 4.9 single silanols per nm²; site 1; (*O)SiF₃; bond to *O (a back bond)", "r²SCAN+rVV10": 1.34, "CCSD(T) on a cluster": 1.51, "HSE06-D3(BJ)": 1.36, "rev-vdW-DF2": 1.32, "RPBE": 1.41, "ωB97M-V": 1.41}, {"member": "β-Si₃N₄(0001) with 6.0 NH₂ and 6.0 NH per nm²; site 1; (*N)SiF₃; bond to *N (a back bond)", "note": "Its own record lists a doubt. It counts from a form of the surface 0.13 eV below the prepared one.", "r²SCAN+rVV10": 1.11, "CCSD(T) on a cluster": 1.25, "HSE06-D3(BJ)": 1.18, "rev-vdW-DF2": 1.07, "RPBE": 1.08, "ωB97M-V": 1.21}], "agreement": {"margin": 0.03, "all methods but CCSD(T) on a cluster and RPBE": {"on_each_member's_sign": {"agree": 6, "disagree": 0}, "on_each_pair's_order": {"agree": 13, "disagree": 0, "too_close_to_tell": 2}}, "all methods": {"on_each_member's_sign": {"agree": 6, "disagree": 0}, "on_each_pair's_order": {"agree": 13, "disagree": 1, "too_close_to_tell": 1}}, "HSE06-D3(BJ) against r²SCAN+rVV10": {"on_each_member's_sign": {"agree": 6, "disagree": 0}, "on_each_pair's_order": {"agree": 13, "disagree": 0, "too_close_to_tell": 2}, "mean_difference": 0.0517, "mean_absolute_difference_as_percent_of_the_mean_size": 3.8, "mean_absolute_difference_in_changes_between_members_as_percent_of_their_mean_size": 17.1}, "rev-vdW-DF2 against r²SCAN+rVV10": {"on_each_member's_sign": {"agree": 6, "disagree": 0}, "on_each_pair's_order": {"agree": 13, "disagree": 0, "too_close_to_tell": 2}, "mean_difference": -0.02, "mean_absolute_difference_as_percent_of_the_mean_size": 2.2, "mean_absolute_difference_in_changes_between_members_as_percent_of_their_mean_size": 21.6}, "ωB97M-V against r²SCAN+rVV10": {"on_each_member's_sign": {"agree": 6, "disagree": 0}, "on_each_pair's_order": {"agree": 13, "disagree": 0, "too_close_to_tell": 2}, "mean_difference": 0.122, "mean_absolute_difference_as_percent_of_the_mean_size": 9.1, "mean_absolute_difference_in_changes_between_members_as_percent_of_their_mean_size": 23.7}, "CCSD(T) on a cluster against r²SCAN+rVV10": {"on_each_member's_sign": {"agree": 6, "disagree": 0}, "on_each_pair's_order": {"agree": 13, "disagree": 0, "too_close_to_tell": 2}, "mean_difference": 0.197, "mean_absolute_difference_as_percent_of_the_mean_size": 14.6, "mean_absolute_difference_in_changes_between_members_as_percent_of_their_mean_size": 29.9}, "RPBE against r²SCAN+rVV10": {"on_each_member's_sign": {"agree": 6, "disagree": 0}, "on_each_pair's_order": {"agree": 13, "disagree": 0, "too_close_to_tell": 2}, "mean_difference": 0.12, "mean_absolute_difference_as_percent_of_the_mean_size": 9.7, "mean_absolute_difference_in_changes_between_members_as_percent_of_their_mean_size": 64.7}}}, {"quantity": "the largest rise on the whole way from the reactants to the products, any desorption included, in eV", "methods_and_checks": ["Plane-wave PAW DFT on slabs in the DFT code, with no zero-point terms. A learned potential proposed the structures, r²SCAN+rVV10 converged them, and any other method is a single point on those. Where 17 saddles from the same search were set against experiments, mostly for small molecules on silicon and metals, r²SCAN+rVV10's energy from the gas was off by 0.38 eV on average (70% of their mean size), and too low in 16. Against seven measured activation energies of eliminations from silanes, halodisilanes and germanes in the gas, r²SCAN+rVV10 with zero-point terms was off by 0.18 eV on average (8%), and missed our mark on the changes between like reactions (0.28 eV off, or about 100% of their mean size). On those molecules ωB97M-V (7%) and CCSD(T) (5%) met our marks. The highest step of one atom's removal didn't predict the measured activation energies of eight whole etches of Si and SiO₂, and missed our mark. Three of those, all by halogens or their atoms, had a stage for which no path to a stable product was found, and the other five were off by 0.8 eV on average (about 80%). RPBE has no dispersion term, so can put a state that dispersion binds, as it does a large adsorbed molecule, far too high. The methods' agreement is therefore also counted without it. A value “on a cluster” is a hybrid's on the slab, corrected to the named method on a cluster that is cut from it, and so isn't independent of that hybrid's."], "members": [{"member": "Si(100)-(2×1), with one H on each dimer atom; site 1; (*Si)SiF₃; bond to *Si (a back bond)", "note": "Its own record lists a doubt. Earlier steps left its group in a pit, and the value includes the relief of any strain there.", "r²SCAN+rVV10": 1.47, "CCSD(T) on a cluster": 1.72, "HSE06-D3(BJ)": 1.53, "rev-vdW-DF2": 1.49, "RPBE": 1.72, "ωB97M-V": 1.63}, {"member": "Si(111), with one H on each top Si atom; site 1; (*Si)SiF₃; bond to *Si (a back bond)", "note": "Its own record lists a doubt. Earlier steps left its group in a pit, and the value includes the relief of any strain there.", "r²SCAN+rVV10": 1.56, "CCSD(T) on a cluster": 1.81, "HSE06-D3(BJ)": 1.6, "rev-vdW-DF2": 1.57, "RPBE": 1.78, "ωB97M-V": 1.75}, {"member": "amorphous SiO₂ with 4.1 OH per nm²; site 1; (*O)SiF₃; bond to *O (a back bond)", "note": "Its own record lists a doubt.", "r²SCAN+rVV10": 1.14, "CCSD(T) on a cluster": 1.27, "HSE06-D3(BJ)": 1.16, "rev-vdW-DF2": 1.05, "RPBE": 1.16, "ωB97M-V": 1.24}, {"member": "amorphous SiO₂ with 4.1 OH per nm²; site 3; (*O)SiF₃; bond to *O (a back bond)", "note": "Its own record lists a doubt.", "r²SCAN+rVV10": 1.44, "CCSD(T) on a cluster": 1.68, "HSE06-D3(BJ)": 1.54, "rev-vdW-DF2": 1.44, "RPBE": 1.7, "ωB97M-V": 1.55}, {"member": "α-cristobalite SiO₂(101) with 4.9 single silanols per nm²; site 1; (*O)SiF₃; bond to *O (a back bond)", "r²SCAN+rVV10": 1.34, "CCSD(T) on a cluster": 1.51, "HSE06-D3(BJ)": 1.36, "rev-vdW-DF2": 1.32, "RPBE": 1.41, "ωB97M-V": 1.41}, {"member": "β-Si₃N₄(0001) with 6.0 NH₂ and 6.0 NH per nm²; site 1; (*N)SiF₃; bond to *N (a back bond)", "note": "Its own record lists a doubt. It counts from a form of the surface 0.13 eV below the prepared one.", "r²SCAN+rVV10": 1.11, "CCSD(T) on a cluster": 1.25, "HSE06-D3(BJ)": 1.18, "rev-vdW-DF2": 1.07, "RPBE": 1.08, "ωB97M-V": 1.21}], "agreement": {"margin": 0.03, "all methods but CCSD(T) on a cluster and RPBE": {"on_each_member's_sign": {"agree": 6, "disagree": 0}, "on_each_pair's_order": {"agree": 13, "disagree": 0, "too_close_to_tell": 2}}, "all methods": {"on_each_member's_sign": {"agree": 6, "disagree": 0}, "on_each_pair's_order": {"agree": 13, "disagree": 0, "too_close_to_tell": 2}}, "HSE06-D3(BJ) against r²SCAN+rVV10": {"on_each_member's_sign": {"agree": 6, "disagree": 0}, "on_each_pair's_order": {"agree": 13, "disagree": 0, "too_close_to_tell": 2}, "mean_difference": 0.0517, "mean_absolute_difference_as_percent_of_the_mean_size": 3.8, "mean_absolute_difference_in_changes_between_members_as_percent_of_their_mean_size": 17.1}, "rev-vdW-DF2 against r²SCAN+rVV10": {"on_each_member's_sign": {"agree": 6, "disagree": 0}, "on_each_pair's_order": {"agree": 13, "disagree": 0, "too_close_to_tell": 2}, "mean_difference": -0.02, "mean_absolute_difference_as_percent_of_the_mean_size": 2.2, "mean_absolute_difference_in_changes_between_members_as_percent_of_their_mean_size": 21.6}, "ωB97M-V against r²SCAN+rVV10": {"on_each_member's_sign": {"agree": 6, "disagree": 0}, "on_each_pair's_order": {"agree": 13, "disagree": 0, "too_close_to_tell": 2}, "mean_difference": 0.122, "mean_absolute_difference_as_percent_of_the_mean_size": 9.1, "mean_absolute_difference_in_changes_between_members_as_percent_of_their_mean_size": 23.7}, "CCSD(T) on a cluster against r²SCAN+rVV10": {"on_each_member's_sign": {"agree": 6, "disagree": 0}, "on_each_pair's_order": {"agree": 13, "disagree": 0, "too_close_to_tell": 2}, "mean_difference": 0.197, "mean_absolute_difference_as_percent_of_the_mean_size": 14.6, "mean_absolute_difference_in_changes_between_members_as_percent_of_their_mean_size": 29.9}, "RPBE against r²SCAN+rVV10": {"on_each_member's_sign": {"agree": 6, "disagree": 0}, "on_each_pair's_order": {"agree": 13, "disagree": 0, "too_close_to_tell": 2}, "mean_difference": 0.132, "mean_absolute_difference_as_percent_of_the_mean_size": 10.5, "mean_absolute_difference_in_changes_between_members_as_percent_of_their_mean_size": 68.6}}}, {"quantity": "the saddle's energy from the gas, in eV", "methods_and_checks": ["Plane-wave PAW DFT on slabs in the DFT code, with no zero-point terms. A learned potential proposed the structures, r²SCAN+rVV10 converged them, and any other method is a single point on those. Where 17 saddles from the same search were set against experiments, mostly for small molecules on silicon and metals, r²SCAN+rVV10's energy from the gas was off by 0.38 eV on average (70% of their mean size), and too low in 16. Against seven measured activation energies of eliminations from silanes, halodisilanes and germanes in the gas, r²SCAN+rVV10 with zero-point terms was off by 0.18 eV on average (8%), and missed our mark on the changes between like reactions (0.28 eV off, or about 100% of their mean size). On those molecules ωB97M-V (7%) and CCSD(T) (5%) met our marks. The highest step of one atom's removal didn't predict the measured activation energies of eight whole etches of Si and SiO₂, and missed our mark. Three of those, all by halogens or their atoms, had a stage for which no path to a stable product was found, and the other five were off by 0.8 eV on average (about 80%). RPBE has no dispersion term, so can put a state that dispersion binds, as it does a large adsorbed molecule, far too high. The methods' agreement is therefore also counted without it. A value “on a cluster” is a hybrid's on the slab, corrected to the named method on a cluster that is cut from it, and so isn't independent of that hybrid's."], "members": [{"member": "Si(100)-(2×1), with one H on each dimer atom; site 1; (*Si)SiF₃; bond to *Si (a back bond)", "note": "Its own record lists a doubt. Earlier steps left its group in a pit, and the value includes the relief of any strain there.", "r²SCAN+rVV10": 1.21, "CCSD(T) on a cluster": 1.45, "HSE06-D3(BJ)": 1.31, "rev-vdW-DF2": 1.28, "RPBE": 1.72, "ωB97M-V": 1.36}, {"member": "Si(111), with one H on each top Si atom; site 1; (*Si)SiF₃; bond to *Si (a back bond)", "note": "Its own record lists a doubt. Earlier steps left its group in a pit, and the value includes the relief of any strain there.", "r²SCAN+rVV10": 1.34, "CCSD(T) on a cluster": 1.6, "HSE06-D3(BJ)": 1.41, "rev-vdW-DF2": 1.37, "RPBE": 1.8, "ωB97M-V": 1.53}, {"member": "amorphous SiO₂ with 4.1 OH per nm²; site 1; (*O)SiF₃; bond to *O (a back bond)", "note": "Its own record lists a doubt.", "r²SCAN+rVV10": 0.56, "CCSD(T) on a cluster": 0.88, "HSE06-D3(BJ)": 0.66, "rev-vdW-DF2": 0.57, "RPBE": 1.14, "ωB97M-V": 0.75}, {"member": "amorphous SiO₂ with 4.1 OH per nm²; site 3; (*O)SiF₃; bond to *O (a back bond)", "note": "Its own record lists a doubt.", "r²SCAN+rVV10": 0.58, "CCSD(T) on a cluster": 0.89, "HSE06-D3(BJ)": 0.71, "rev-vdW-DF2": 0.63, "RPBE": 1.23, "ωB97M-V": 0.76}, {"member": "α-cristobalite SiO₂(101) with 4.9 single silanols per nm²; site 1; (*O)SiF₃; bond to *O (a back bond)", "r²SCAN+rVV10": 0.64, "CCSD(T) on a cluster": 0.9, "HSE06-D3(BJ)": 0.74, "rev-vdW-DF2": 0.68, "RPBE": 1.15, "ωB97M-V": 0.78}, {"member": "β-Si₃N₄(0001) with 6.0 NH₂ and 6.0 NH per nm²; site 1; (*N)SiF₃; bond to *N (a back bond)", "note": "Its own record lists a doubt. It counts from a form of the surface 0.13 eV below the prepared one.", "r²SCAN+rVV10": 0.52, "CCSD(T) on a cluster": 0.74, "HSE06-D3(BJ)": 0.66, "rev-vdW-DF2": 0.57, "RPBE": 1.02, "ωB97M-V": 0.68}], "agreement": {"margin": 0.03, "all methods but CCSD(T) on a cluster and RPBE": {"on_each_member's_sign": {"agree": 6, "disagree": 0}, "on_each_pair's_order": {"agree": 11, "disagree": 0, "too_close_to_tell": 4}}, "all methods": {"on_each_member's_sign": {"agree": 6, "disagree": 0}, "on_each_pair's_order": {"agree": 11, "disagree": 1, "too_close_to_tell": 3}}, "HSE06-D3(BJ) against r²SCAN+rVV10": {"on_each_member's_sign": {"agree": 6, "disagree": 0}, "on_each_pair's_order": {"agree": 12, "disagree": 0, "too_close_to_tell": 3}, "mean_difference": 0.107, "mean_absolute_difference_as_percent_of_the_mean_size": 13.2, "mean_absolute_difference_in_changes_between_members_as_percent_of_their_mean_size": 7.2}, "rev-vdW-DF2 against r²SCAN+rVV10": {"on_each_member's_sign": {"agree": 6, "disagree": 0}, "on_each_pair's_order": {"agree": 13, "disagree": 0, "too_close_to_tell": 2}, "mean_difference": 0.0417, "mean_absolute_difference_as_percent_of_the_mean_size": 5.2, "mean_absolute_difference_in_changes_between_members_as_percent_of_their_mean_size": 6.1}, "ωB97M-V against r²SCAN+rVV10": {"on_each_member's_sign": {"agree": 6, "disagree": 0}, "on_each_pair's_order": {"agree": 12, "disagree": 0, "too_close_to_tell": 3}, "mean_difference": 0.168, "mean_absolute_difference_as_percent_of_the_mean_size": 20.8, "mean_absolute_difference_in_changes_between_members_as_percent_of_their_mean_size": 6.4}, "CCSD(T) on a cluster against r²SCAN+rVV10": {"on_each_member's_sign": {"agree": 6, "disagree": 0}, "on_each_pair's_order": {"agree": 12, "disagree": 0, "too_close_to_tell": 3}, "mean_difference": 0.268, "mean_absolute_difference_as_percent_of_the_mean_size": 33.2, "mean_absolute_difference_in_changes_between_members_as_percent_of_their_mean_size": 11.6}, "RPBE against r²SCAN+rVV10": {"on_each_member's_sign": {"agree": 6, "disagree": 0}, "on_each_pair's_order": {"agree": 12, "disagree": 1, "too_close_to_tell": 2}, "mean_difference": 0.535, "mean_absolute_difference_as_percent_of_the_mean_size": 66.2, "mean_absolute_difference_in_changes_between_members_as_percent_of_their_mean_size": 19.5}}}, {"quantity": "the adsorption energy, in eV", "methods_and_checks": ["Plane-wave PAW DFT on slabs in the DFT code, with no zero-point terms. A learned potential proposed the structures, r²SCAN+rVV10 converged them, and any other method is a single point on those. Where 17 saddles from the same search were set against experiments, mostly for small molecules on silicon and metals, r²SCAN+rVV10's energy from the gas was off by 0.38 eV on average (70% of their mean size), and too low in 16. Against seven measured activation energies of eliminations from silanes, halodisilanes and germanes in the gas, r²SCAN+rVV10 with zero-point terms was off by 0.18 eV on average (8%), and missed our mark on the changes between like reactions (0.28 eV off, or about 100% of their mean size). On those molecules ωB97M-V (7%) and CCSD(T) (5%) met our marks. The highest step of one atom's removal didn't predict the measured activation energies of eight whole etches of Si and SiO₂, and missed our mark. Three of those, all by halogens or their atoms, had a stage for which no path to a stable product was found, and the other five were off by 0.8 eV on average (about 80%). RPBE has no dispersion term, so can put a state that dispersion binds, as it does a large adsorbed molecule, far too high. The methods' agreement is therefore also counted without it. A value “on a cluster” is a hybrid's on the slab, corrected to the named method on a cluster that is cut from it, and so isn't independent of that hybrid's."], "members": [{"member": "Si(100)-(2×1), with one H on each dimer atom; site 1; (*Si)SiF₃; bond to *Si (a back bond)", "note": "Its own record lists a doubt. Earlier steps left its group in a pit, and the value includes the relief of any strain there.", "r²SCAN+rVV10": -0.26, "CCSD(T) on a cluster": -0.27, "HSE06-D3(BJ)": -0.22, "rev-vdW-DF2": -0.22, "RPBE": 0.06, "ωB97M-V": -0.27}, {"member": "Si(111), with one H on each top Si atom; site 1; (*Si)SiF₃; bond to *Si (a back bond)", "note": "Its own record lists a doubt. Earlier steps left its group in a pit, and the value includes the relief of any strain there.", "r²SCAN+rVV10": -0.22, "CCSD(T) on a cluster": -0.21, "HSE06-D3(BJ)": -0.19, "rev-vdW-DF2": -0.19, "RPBE": 0.02, "ωB97M-V": -0.22}, {"member": "amorphous SiO₂ with 4.1 OH per nm²; site 1; (*O)SiF₃; bond to *O (a back bond)", "note": "Its own record lists a doubt.", "CCSD(T) on a cluster": -0.4, "HSE06-D3(BJ)": -0.5, "rev-vdW-DF2": -0.48, "RPBE": -0.02, "ωB97M-V": -0.49}, {"member": "amorphous SiO₂ with 4.1 OH per nm²; site 3; (*O)SiF₃; bond to *O (a back bond)", "note": "Its own record lists a doubt.", "CCSD(T) on a cluster": -0.79, "HSE06-D3(BJ)": -0.82, "rev-vdW-DF2": -0.81, "RPBE": -0.47, "ωB97M-V": -0.8}, {"member": "α-cristobalite SiO₂(101) with 4.9 single silanols per nm²; site 1; (*O)SiF₃; bond to *O (a back bond)", "r²SCAN+rVV10": -0.7, "CCSD(T) on a cluster": -0.61, "HSE06-D3(BJ)": -0.62, "rev-vdW-DF2": -0.64, "RPBE": -0.26, "ωB97M-V": -0.63}, {"member": "β-Si₃N₄(0001) with 6.0 NH₂ and 6.0 NH per nm²; site 1; (*N)SiF₃; bond to *N (a back bond)", "note": "Its own record lists a doubt. It counts from a form of the surface 0.13 eV below the prepared one.", "CCSD(T) on a cluster": -0.52, "HSE06-D3(BJ)": -0.53, "rev-vdW-DF2": -0.5, "RPBE": -0.06, "ωB97M-V": -0.53}]}, {"quantity": "the reaction energy, in eV", "methods_and_checks": ["Plane-wave PAW DFT on slabs in the DFT code, with no zero-point terms. A learned potential proposed the structures, r²SCAN+rVV10 converged them, and any other method is a single point on those. Where 17 saddles from the same search were set against experiments, mostly for small molecules on silicon and metals, r²SCAN+rVV10's energy from the gas was off by 0.38 eV on average (70% of their mean size), and too low in 16. Against seven measured activation energies of eliminations from silanes, halodisilanes and germanes in the gas, r²SCAN+rVV10 with zero-point terms was off by 0.18 eV on average (8%), and missed our mark on the changes between like reactions (0.28 eV off, or about 100% of their mean size). On those molecules ωB97M-V (7%) and CCSD(T) (5%) met our marks. The highest step of one atom's removal didn't predict the measured activation energies of eight whole etches of Si and SiO₂, and missed our mark. Three of those, all by halogens or their atoms, had a stage for which no path to a stable product was found, and the other five were off by 0.8 eV on average (about 80%). RPBE has no dispersion term, so can put a state that dispersion binds, as it does a large adsorbed molecule, far too high. The methods' agreement is therefore also counted without it. A value “on a cluster” is a hybrid's on the slab, corrected to the named method on a cluster that is cut from it, and so isn't independent of that hybrid's."], "members": [{"member": "Si(100)-(2×1), with one H on each dimer atom; site 1; (*Si)SiF₃; bond to *Si (a back bond)", "note": "Its own record lists a doubt. Earlier steps left its group in a pit, and the value includes the relief of any strain there.", "r²SCAN+rVV10": -1.13, "CCSD(T) on a cluster": -1.17, "HSE06-D3(BJ)": -0.96, "rev-vdW-DF2": -1.03, "RPBE": -1.45, "ωB97M-V": -1.12}, {"member": "Si(111), with one H on each top Si atom; site 1; (*Si)SiF₃; bond to *Si (a back bond)", "note": "Its own record lists a doubt. Earlier steps left its group in a pit, and the value includes the relief of any strain there.", "r²SCAN+rVV10": -1.36, "CCSD(T) on a cluster": -1.41, "HSE06-D3(BJ)": -1.22, "rev-vdW-DF2": -1.25, "RPBE": -1.63, "ωB97M-V": -1.36}, {"member": "amorphous SiO₂ with 4.1 OH per nm²; site 1; (*O)SiF₃; bond to *O (a back bond)", "note": "Its own record lists a doubt. It's to the lowest product found. The path's own is +0.36 eV in r²SCAN+rVV10.", "r²SCAN+rVV10": 0.15, "CCSD(T) on a cluster": 0.2, "HSE06-D3(BJ)": 0.17, "rev-vdW-DF2": 0.08, "RPBE": -0.11, "ωB97M-V": 0.17}, {"member": "amorphous SiO₂ with 4.1 OH per nm²; site 3; (*O)SiF₃; bond to *O (a back bond)", "note": "Its own record lists a doubt. It's to the lowest product found. The path's own is +0.29 eV in r²SCAN+rVV10. r²SCAN+rVV10 chose that product, and in RPBE the record's other one is lower.", "r²SCAN+rVV10": 0.24, "CCSD(T) on a cluster": 0.26, "HSE06-D3(BJ)": 0.3, "rev-vdW-DF2": 0.23, "RPBE": 0.1, "ωB97M-V": 0.23}, {"member": "α-cristobalite SiO₂(101) with 4.9 single silanols per nm²; site 1; (*O)SiF₃; bond to *O (a back bond)", "r²SCAN+rVV10": 0.18, "CCSD(T) on a cluster": 0.24, "HSE06-D3(BJ)": 0.23, "rev-vdW-DF2": 0.12, "RPBE": -0.14, "ωB97M-V": 0.21}, {"member": "β-Si₃N₄(0001) with 6.0 NH₂ and 6.0 NH per nm²; site 1; (*N)SiF₃; bond to *N (a back bond)", "note": "Its own record lists a doubt. It counts from a form of the surface 0.13 eV below the prepared one.", "r²SCAN+rVV10": -0.21, "CCSD(T) on a cluster": -0.26, "HSE06-D3(BJ)": -0.12, "rev-vdW-DF2": -0.25, "RPBE": -0.69, "ωB97M-V": -0.17}], "agreement": {"margin": 0.03, "all methods but CCSD(T) on a cluster and RPBE": {"on_each_member's_sign": {"agree": 6, "disagree": 0}, "on_each_pair's_order": {"agree": 13, "disagree": 0, "too_close_to_tell": 2}}, "all methods": {"on_each_member's_sign": {"agree": 4, "disagree": 2}, "on_each_pair's_order": {"agree": 13, "disagree": 0, "too_close_to_tell": 2}}, "HSE06-D3(BJ) against r²SCAN+rVV10": {"on_each_member's_sign": {"agree": 6, "disagree": 0}, "on_each_pair's_order": {"agree": 14, "disagree": 0, "too_close_to_tell": 1}, "mean_difference": 0.0883, "mean_absolute_difference_as_percent_of_the_mean_size": 16.2, "mean_absolute_difference_in_changes_between_members_as_percent_of_their_mean_size": 8.5}, "rev-vdW-DF2 against r²SCAN+rVV10": {"on_each_member's_sign": {"agree": 6, "disagree": 0}, "on_each_pair's_order": {"agree": 14, "disagree": 0, "too_close_to_tell": 1}, "mean_difference": 0.005, "mean_absolute_difference_as_percent_of_the_mean_size": 11.9, "mean_absolute_difference_in_changes_between_members_as_percent_of_their_mean_size": 11.5}, "ωB97M-V against r²SCAN+rVV10": {"on_each_member's_sign": {"agree": 6, "disagree": 0}, "on_each_pair's_order": {"agree": 13, "disagree": 0, "too_close_to_tell": 2}, "mean_difference": 0.015, "mean_absolute_difference_as_percent_of_the_mean_size": 3.4, "mean_absolute_difference_in_changes_between_members_as_percent_of_their_mean_size": 2.8}, "CCSD(T) on a cluster against r²SCAN+rVV10": {"on_each_member's_sign": {"agree": 6, "disagree": 0}, "on_each_pair's_order": {"agree": 13, "disagree": 0, "too_close_to_tell": 2}, "mean_difference": -0.00167, "mean_absolute_difference_as_percent_of_the_mean_size": 8.3, "mean_absolute_difference_in_changes_between_members_as_percent_of_their_mean_size": 7.4}, "RPBE against r²SCAN+rVV10": {"on_each_member's_sign": {"agree": 4, "disagree": 2}, "on_each_pair's_order": {"agree": 14, "disagree": 0, "too_close_to_tell": 1}, "mean_difference": -0.298, "mean_absolute_difference_as_percent_of_the_mean_size": 54.7, "mean_absolute_difference_in_changes_between_members_as_percent_of_their_mean_size": 15.7}}}]}